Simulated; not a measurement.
{"material": "amorphous As₂₄Ga₈Se₆₈", "family": "infrared chalcogenide glasses", "design": {"base": "Se", "second": "Ga", "second_percent": 8, "third": "As", "third_percent": 24, "fourth": null, "fourth_percent": 0}, "nominal_atomic_percent": {"As": 24.0, "Ga": 8.0, "Se": 68.0}, "method": "A learned potential (a NEP) cooled 6 melts of about 100 atoms (starting temperature 1200 K) at 0.7 K/ps, under 0.3 GPa, and another, PET-MAD, annealed them. r²SCAN+rVV10 then relaxed each glass's atoms and volume at 0 K. The melts were cooled under a load, which was chosen to bring six trial glasses near their measured densities. So fast a quench leaves more disorder than a real glass has, and the composition may really crystallise or unmix. VASP then calculated the cells in r²SCAN+rVV10 at one k-point, without spin. A cell counts as relaxed if no force is over 0.15 eV/Å. A learned potential proposes how the ions follow a strain or a field, and directions in which it slides are pinned. That can leave one cell's modulus a fifth too high. The moduli are Voigt's averages, an upper bound. Neighbours are counted within 0.4 Å of the sum of their covalent radii but not across four-membered rings, and their means are over the atoms. The mean bond length averages each kind of bond's median. The formation energy is from the elements' crystals and molecules, whose runs had their own cutoff and k-meshes, with no correction. The electrons' responses are plain r²SCAN's. The spectrum is of independent electrons on a finer mesh, with the empty bands raised by HSE06's shift. Tauc's line is fitted where α is 100,000 to 400,000 per cm. The index is at 1550 nm, from that spectrum alone. The index leaves out the defects' absorption, below the Tauc gap or under 0.25 eV in r²SCAN. A nearly gapless cell's index can be a fifth from the others'.", "check_against_measurements": {"summary": "Against measurements on chalcogenide films and glasses, this method's mean error, and its root-mean-square error in a change, were: density 3% low and 4% (32 cases, and 1 with no value); Young's modulus 14% low and 20% (32 cases); index 7% high and 11% (18 cases); dielectric constant κ 4% high and 24% (8 cases, and 2 with no value); Tauc gap 22% low and 29% (27 cases). Over amorphous materials of all sorts, they were 1% high and 2% for 50 bond lengths, and 1% high and 13% for 53 coordination numbers. Between like materials the Tauc gap did no better than predicting no change. There were too few cases to judge dielectric constant κ. No formation energy or thermal conductivity was compared.", "properties": {"density": {"bar": "met", "least_change_taken_as_resolved": "10%"}, "Young's modulus": {"bar": "missed, with an error in a change of 20%, against a bar of 13% and 44% for predicting no change", "least_change_taken_as_resolved": "22%"}, "refractive index": {"bar": "missed, with an error in a change of 11%, against a bar of 3.5% and 22% for predicting no change", "least_change_taken_as_resolved": "13%"}, "mean bond length": {"bar": "missed, with an error in a change of 2.7% among films, against a bar of 2% and 22% for predicting no change", "least_change_taken_as_resolved": "4%"}, "mean coordination number": {"bar": "missed, with an error in a change of 13% (15% among films), against a bar of 10% and 69% for predicting no change", "least_change_taken_as_resolved": "17%"}}, "failed": {"Tauc gap, between like materials": "an error in a change of 29%, against a bar of 9% and 24% for predicting no change"}}, "remarks": ["Tauc's line is fitted to the cells' mean r²SCAN spectrum of independent electrons, raised by that much, where α is 100,000 to 400,000 cm⁻¹."], "density_g_per_cm3": {"mean": 4.449, "standard_error": 0.014, "cells": 6}, "youngs_modulus_gpa": {"mean": 16.1, "standard_error": 0.382, "cells": 6}, "refractive_index": {"mean": 2.774, "standard_error": 0.02, "cells": 4}, "tauc_gap_ev": {"mean": 1.559, "standard_error": 0.033, "cells": 4}, "mean_coordination": {"mean": 2.457, "standard_error": 0.006, "cells": 6}, "mean_bond_length_angstrom": {"mean": 2.413, "standard_error": 0.001, "cells": 6}, "formation_energy_ev_per_atom": {"mean": -0.118, "standard_error": 0.002, "cells": 6}, "reuss_lower_bound_on_youngs_modulus_gpa": 11.66, "neighbours": {"As": {"As": {"number": 0.042, "median_distance_angstrom": 2.529}, "Se": {"number": 2.972, "median_distance_angstrom": 2.426}}, "Ga": {"Se": {"number": 4.0, "median_distance_angstrom": 2.416}}, "Se": {"As": {"number": 1.049, "median_distance_angstrom": 2.426}, "Ga": {"number": 0.471, "median_distance_angstrom": 2.416}, "Se": {"number": 0.559, "median_distance_angstrom": 2.355}}}, "spectrum": {"note": "Near and below the gap it includes the defect states that so fast a quench leaves.", "photon_energy_ev": [0.6, 1.1, 1.6, 2.1, 2.6, 3.1, 3.6, 4.1, 4.6], "epsilon_2": [13.004, 2.029, 1.092, 1.938, 4.696, 7.278, 8.498, 9.028, 9.026]}, "notes_on_the_results": {"remarks": ["Cell 1 gave no response to a field. Its gap in r²SCAN is under 0.25 eV, which is too narrow for a finite field.", "Cell 2 gave no response to a field. Its gap in r²SCAN is under 0.25 eV, which is too narrow for a finite field.", "Cell 3 gave no response to a field. Its gap in r²SCAN is under 0.25 eV, which is too narrow for a finite field.", "Cell 4 gave no response to a field. Its gap in r²SCAN is under 0.25 eV, which is too narrow for a finite field.", "HSE06's highest filled and lowest empty levels at Γ, which may be a defect's, lie 0.15, 0.20, 0.23, 0.03 eV apart in the cells. It puts the six levels on each side of the gap 0.42 eV further apart, on average, than r²SCAN does.", "The cells' own indices are 2.779, 2.826, 2.748, 2.741, and those cells' mean density is 4.460 g/cm³."]}, "run_times": ["melt and quench on a learned NEP in LAMMPS, and an anneal on PET-MAD-S 1.6, 6 runs (100 atoms): 1,511 to 1,777 s each on 4 vCPUs (AMD EPYC).", "r²SCAN+rVV10 relaxation in VASP, 6 runs (100 atoms): 509 to 2,290 s each on 16 vCPUs (AMD EPYC, Intel Xeon).", "a step, with no result, 4 runs: 116 to 149 s each on 16 vCPUs (AMD EPYC).", "r²SCAN+rVV10 elastic constants in VASP, 6 runs (100 atoms): 901 to 1,495 s each on 16 vCPUs (AMD EPYC, Intel Xeon).", "HSE06 levels in VASP, 4 runs (100 atoms): 248 to 2,254 s each on 16 vCPUs (AMD EPYC).", "r²SCAN optical spectrum in VASP, 4 runs (100 atoms): 608 to 1,051 s each on 16 vCPUs (AMD EPYC, Intel Xeon)."]}